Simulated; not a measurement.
{"formula": "SrRhZn", "space_group": "P4/nmm", "property": "relaxed structure and formation energy", "method": {"name": "r²SCAN", "program": "dft", "known_error": "On alloys and other crystals with few anions or none in our tests, it missed measured formation enthalpies by 0.05 eV per atom and volumes by 1.5% on average. Its competing phases and elements may have used any of our builds. Put on one zero, their energies agreed within 0.13 meV per atom in nine of ten, but about one magnetic run in fifty ended in another state."}, "notes": ["A learned potential took the relaxation's first steps, and DFT finished it. No distortion of lower symmetry was looked for, except any that an order of spins or orbitals brings, so the crystal may be unstable against one.", "The hull is built from a list of measured and predicted phases of these elements, in the same method. Most of those were relaxed by a learned potential and then loosely by DFT, which in a few left the potential's cell as it was.", "In our tests the cohesive energies of 22 transition metals missed by 0.4 eV per atom on average, and a compound carries its elements' errors in proportion.", "The states at the Fermi level are averaged over about 0.1 eV.", "The formation energy is relative to fcc Sr (ferromagnetic in r²SCAN, unlike the real metal; the moments lower that metal by about 8 meV per Sr atom), fcc Rh and hcp Zn."], "caution": "Some of these results are doubtful; see the notes after them.", "structure": {"origin_choice": 2, "cell": {"a": 4.552, "c": 6.842}, "sites": [["Sr", "2c", 0.25, 0.25, 0.3031], ["Rh", "2a", 0.75, 0.25, 0], ["Zn", "2c", 0.25, 0.25, 0.8386]], "relaxed_in": "r²SCAN", "before_relaxation": {"source": "a guess, made by putting other elements into another crystal's structure, and relaxing or resizing it with learned potentials", "space_group": "P4/nmm", "origin_choice": 2, "cell": {"a": 4.479, "c": 7.294}, "sites": [["Sr", "2c", 0.25, 0.25, 0.2962], ["Rh", "2a", 0.75, 0.25, 0], ["Zn", "2c", 0.25, 0.25, 0.8407]]}}, "values": {"formation_energy_eV_per_atom": -0.412, "energy_above_hull_meV_per_atom": 11, "cohesive_energy_eV_per_atom": 3.31, "band_gap_eV": 0.0, "states_at_fermi_level_per_eV_per_atom": 0.37, "unenhanced_sommerfeld_coefficient_mJ_per_K2_per_mol_of_atoms": 0.87, "density_g_per_cm3": 6.0, "volume_Å3_per_atom": 23.62, "magnetic_order": "none", "dimensions_of_bonding": 3, "is_polar": false, "nearest_neighbours_Å": {"Rh–Zn": 2.53, "Sr–Rh": 3.08}, "neighbours": {"Sr": "4 Rh at 3.08 Å and 6 Zn (1 at 3.18, 4 at 3.36 and 1 at 3.66 Å)", "Rh": "4 Zn at 2.53 Å and 4 Sr at 3.08 Å", "Zn": "4 Rh at 2.53 Å and 6 Sr (1 at 3.18, 4 at 3.36 and 1 at 3.66 Å)"}, "shortest_distances_of_other_pairs_Å": {"Rh–Rh": 3.22, "Zn–Zn": 3.9}, "lowest_mixture_of_other_formulas": [{"formula": "Sr3Rh4Zn4", "space_group": "I-43m", "share_of_atoms": 0.733, "formation_energy_eV_per_atom": -0.441, "structure_is_from": "OQMD"}, {"formula": "Sr2RhZn", "space_group": "R3m", "share_of_atoms": 0.267, "formation_energy_eV_per_atom": -0.373, "structure_is_from": "Alexandria"}], "energy_above_that_mixture_meV_per_atom": 11}, "notes_on_the_results": {"notes": ["Learned potentials relaxed some other structures of this formula and put them higher, and DFT didn't calculate them, so one may still be lower.", "No lower state came from starting with parallel or opposed spins."]}, "run_times": {"relaxation_and_ground_state": ["The learned potential PET-MAD, first guess at the structure, which DFT may not use (6 atoms): 18 s on 4 vCPUs (Intel Xeon).", "r²SCAN single point, 12 runs: from 6 s (6 atoms, 216 k-points, light settings) to 22 s (12 atoms, 128 k-points, spin-polarised, light settings) on 4 vCPUs (AMD EPYC), summing to 2.6 min.", "r²SCAN relaxation, 2 runs (6 atoms): 15 s (256 k-points, 6 steps) and 18 s (294 k-points, 7 steps) on 4 vCPUs (AMD EPYC).", "r²SCAN relaxation (6 atoms, 640 k-points, 5 steps): 10 s on 16 vCPUs (AMD EPYC).", "r²SCAN single point with band energies (6 atoms, 288 k-points, bands at 157 k-points): 16 s on 4 vCPUs (AMD EPYC).", "Together these used 18 vCPU-minutes."]}}